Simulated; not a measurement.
{"material": "P2₁3 CoSi(110) on P4₂/mnm TaO₂(100)", "family": "joints between two conductors", "design": {"substrate": "TaO2", "film": "CoSi", "fit": 1}, "method": "One abrupt interface between two stoichiometric slabs in vacuum, at 0 K, with the film strained to the substrate. Indices are on the axes of each space group's standard setting. Each crystal was relaxed beforehand in r²SCAN+rVV10 in VASP. The learned potential PET-MAD ranked its faces and endings, and with D3 chose the arrangement, and but for magnetic metals and some other magnets set the film's thinning and inner displacements and each slab's far face, which DFT holds as they are. r²SCAN+rVV10 in our DFT code (PAW, 480 eV, dipole correction) relaxed up to 6 Å on each side of the interface, and the same atoms of each slab alone, for up to three pairs of endings. The values are those of the pair with the highest work of separation less the cost of its two cuts, which is the potential's less what the bare slabs gain in DFT.", "check_against_measurements": {"summary": "The works were compared with published values for 30 pairs. The 6 pairs of solid elements, whose values rest on estimated surface energies, were 0.27 J/m² off (root mean square), but the 24 of a metal on a carbide, nitride or boride, mostly measured as liquid drops and then raised by 28% (the median by which the solid metals' calculated surface energies exceed their liquids' measured surface tensions), were 1.3 J/m² too high on average, and their differences hardly beat predicting none (1.15 against 1.26 J/m²). The work functions of 41 faces, nearly all of elements, were 0.31 eV off, and 0.11 eV too low on average. Works between other compounds, and the distance, are unchecked. About a fifth of the library was added after this comparison: most of its magnets, ordered alloys and semimetals, every crystal of over 24 atoms, and those with Pr, Nd or a noble gas.", "properties": {"work of separation": {"bar": "missed, with an error in a change of 1.18 J/m², against a bar of 0.45 and 1.44 for predicting no change", "least_change_taken_as_resolved": "1.45 J/m²"}, "contact potential": {"bar": "missed, with an error in a change of 0.41 eV, against a bar of 0.30 and 0.82 for predicting no change", "least_change_taken_as_resolved": "0.45 eV"}}}, "warnings": ["Nothing tests how far the two crystals would react in time, or whether this interface could be grown. Other faces, endings or oxygen contents can give very different values."], "caution": "Some of these results are doubtful; see the notes after them.", "substrate": {"formula": "TaO2", "space_group": "P4_2/mnm", "lattice_lengths_A": [4.948, 4.948, 2.853], "face": "(100)", "cells_in_the_ending": 1, "outer_planes_before_relaxing": "O, Ta at 1.1 Å, O at 2.1 Å, O at 2.5 Å", "on_the_relaxed_bare_face": "each element's outermost atom lies at a depth of 0.0 Å for O and 1.3 Å for Ta", "bare_work_function_eV": 4.65}, "film": {"formula": "CoSi", "space_group": "P2_13", "lattice_lengths_A": [4.376, 4.376, 4.376], "face": "(110)", "cells_in_the_ending": 1, "outer_planes_before_relaxing": "Si, CoSi at 0.6 Å, Co₂ at 1.4 Å, CoSi at 2.1 Å", "on_the_relaxed_bare_face": "each element's outermost atom lies at a depth of 0.0 Å for Si and 0.6 Å for Co", "note": "The lattice lengths are the unstrained crystal's, and the bare levels the strained film's.", "bare_work_function_eV": 5.17}, "fit": "4 cells of CoSi(110) on 8 of TaO₂(100), with [1-1-1] along [01-2], in 112.9 Å² and 248 atoms; the film is strained by +5.0% and −0.7% in the plane and −1.2% along its normal", "values": {"work_of_separation_J_per_m2": 1.19, "shortest_distance_across_A": 1.72, "contact_potential_eV": 0.52}, "standard_errors": {}, "definitions": {"work_of_separation_J_per_m2": "The energy to part the interface into two relaxed slabs, with the film still strained.", "shortest_distance_across_A": "The shortest distance between an atom of the substrate and one of the film.", "contact_potential_eV": "The film's work function less the substrate's, on the bare faces that join."}, "search": ["the learned potential PET-MAD, with D3's dispersion, relaxed 32 placings, and has a work of separation of 1.23 J/m² for this one", "TaO₂ ends, before relaxing and in one cell of its face, in O, Ta at 1.1 Å, O at 2.1 Å, O at 2.5 Å", "CoSi ends, before relaxing and in one cell of its face, in Si, CoSi at 0.6 Å, Co₂ at 1.4 Å, CoSi at 2.1 Å", "CoSi is chiral, and the search may have laid it in either hand"], "other_endings": [], "bonding": "shortest distance across 1.72 Å (Si–O, the film's atom first); contacts within 1.17 times their covalent radii and 0.7 Å of both atoms' shortest: Si–O 3.5 per nm² at 1.72–1.85 Å, Co–O 2.7 per nm² at 1.94–2.20 Å, Co–Ta 8.0 per nm² at 2.34–3.35 Å, Si–Ta 6.2 per nm² at 2.48–2.77 Å", "structure": {"cell_A": [[5.707, 4.948, 0.0], [-11.414, 9.896, 0.0], [0.0, 0.0, 38.4]], "symbols": "O Ta O O Ta O O Ta O O Ta O O Ta O O Ta O O Ta O O Ta O O Ta O O Ta O O Ta O O Ta O O Ta O O Ta O O Ta O O Ta O O Ta O O Ta O O Ta O O Ta O O Ta O O Ta O O Ta O O Ta O O Ta O O Ta O O Ta O O Ta O O Ta O O Ta O O Ta O O Ta O O Ta O O Ta O O Ta O O Ta O O Ta O O Ta O O Ta O O Ta O Si Co Si Co Co Co Si Si Si Co Si Co Co Co Si Si Si Co Si Co Co Co Si Si Si Co Si Co Co Co Si Si Si Co Si Co Co Co Si Si Si Co Si Co Co Co Si Si Si Co Si Co Co Co Si Si Si Co Si Co Co Co Si Si Si Co Si Co Co Co Si Si Si Co Si Co Co Co Si Si Si Co Si Co Co Co Si Si Si Co Si Co Co Co Si Si Si Co Si Co Co Co Si Si Si Co Si Co Co Co Si Si Si Co Si Co Co Co Si Si Si Co Si Co Co Co Si Si", "substrate_atoms": 120, "positions_from_the_learned_potential_A": [[-7.13, 10.28, 6.96], [-8.56, 9.84, 8.2], [-7.13, 13.51, 8.89], [-8.56, 11.18, 9.55], [-7.13, 12.35, 10.57], [2.85, 3.62, 11.54], [-7.14, 11.0, 11.99], [-8.56, 9.9, 13.04], [-7.12, 13.61, 13.88], [-8.71, 11.29, 14.53], [-7.18, 12.23, 15.41], [3.07, 3.67, 16.18], [-7.29, 10.93, 16.95], [-8.63, 9.93, 18.17], [4.45, 3.87, 18.68], [-4.28, 5.33, 6.96], [0.0, 9.84, 8.2], [-4.28, 8.56, 8.89], [-5.71, 6.23, 9.55], [-4.28, 7.4, 10.57], [-5.71, 8.56, 11.54], [-4.28, 6.05, 11.99], [-5.71, 4.95, 13.04], [-4.27, 8.76, 13.98], [-5.7, 6.34, 14.45], [-4.32, 7.47, 15.54], [-5.7, 8.72, 16.39], [-4.29, 6.02, 16.92], [-5.66, 5.28, 18.27], [-4.31, 8.88, 18.49], [-4.28, 10.28, 6.96], [-5.7, 9.84, 8.2], [-4.28, 13.51, 8.89], [-5.71, 11.18, 9.55], [-4.28, 12.35, 10.57], [-5.71, 13.51, 11.54], [-4.28, 11.0, 11.99], [-5.71, 9.9, 13.04], [-9.98, 8.75, 13.99], [-5.65, 11.27, 14.51], [-4.19, 12.4, 15.55], [-5.74, 13.22, 16.21], [-4.3, 11.05, 17.02], [-5.81, 10.14, 18.22], [-4.6, 13.77, 18.58], [-1.42, 5.33, 6.96], [-2.85, 4.9, 8.2], [-1.42, 8.56, 8.89], [-2.86, 6.23, 9.55], [-1.43, 7.4, 10.57], [-2.86, 8.56, 11.54], [-1.43, 6.05, 11.99], [-2.85, 4.95, 13.04], [-1.42, 8.76, 13.97], [-2.86, 6.33, 14.48], [-1.57, 7.49, 15.48], [-2.82, 8.65, 16.41], [-1.4, 6.15, 16.96], [-2.72, 4.96, 17.86], [-1.32, 8.93, 18.62], [-1.42, 10.28, 6.96], [-2.85, 9.84, 8.2], [-7.13, 8.56, 8.89], [-2.86, 11.18, 9.55], [-7.13, 7.4, 10.57], [-8.56, 8.56, 11.54], [-1.43, 11.0, 11.99], [-2.85, 9.9, 13.04], [-7.16, 8.77, 14.01], [-2.83, 11.31, 14.53], [-6.94, 7.48, 15.55], [-8.56, 8.48, 16.42], [-1.34, 11.02, 16.96], [-2.87, 10.01, 18.03], [-7.1, 8.55, 18.52], [-9.98, 10.28, 6.96], [-5.7, 14.79, 8.2], [1.43, 3.62, 8.89], [-0.0, 1.28, 9.55], [1.43, 2.45, 10.57], [-0.0, 3.62, 11.54], [-9.99, 11.0, 11.99], [0.0, 0.0, 13.04], [1.43, 3.81, 14.03], [0.03, 1.34, 14.54], [1.3, 2.52, 15.68], [-0.2, 3.93, 16.06], [-10.0, 10.91, 17.05], [0.02, 0.63, 18.58], [1.36, 3.39, 17.69], [1.43, 5.33, 6.96], [0.0, 4.9, 8.2], [1.43, 8.56, 8.89], [-0.0, 6.23, 9.55], [1.43, 7.4, 10.57], [-0.0, 8.56, 11.54], [1.42, 6.05, 11.99], [0.0, 4.95, 13.04], [-4.27, 3.78, 13.93], [-0.03, 6.39, 14.48], [1.42, 7.44, 15.45], [0.01, 8.39, 16.26], [1.58, 6.03, 16.84], [0.09, 4.96, 17.76], [-4.28, 3.81, 18.59], [4.28, 5.33, 6.96], [2.86, 4.9, 8.2], [-1.42, 3.62, 8.89], [2.85, 6.23, 9.55], [-1.43, 2.45, 10.57], [-2.86, 3.62, 11.54], [4.28, 6.05, 11.99], [2.85, 4.95, 13.04], [-1.46, 3.74, 13.89], [2.89, 6.33, 14.49], [-1.35, 2.44, 15.51], [-2.9, 3.59, 16.27], [4.3, 6.14, 17.17], [2.85, 4.78, 17.85], [-1.36, 3.71, 18.46], [-4.79, 8.34, 31.44], [-2.5, 8.23, 30.88], [-0.84, 9.76, 30.88], [-4.32, 4.68, 30.24], [-6.06, 6.93, 30.08], [-0.32, 7.84, 29.33], [-3.74, 6.81, 29.58], [-2.37, 9.14, 28.84], [-5.58, 5.15, 28.47], [-1.8, 11.33, 27.89], [-5.8, 7.85, 27.9], [-3.57, 7.83, 27.24], [-1.1, 8.76, 26.99], [-5.31, 5.98, 26.37], [1.24, 8.71, 26.38], [-7.36, 7.29, 25.82], [-4.88, 8.21, 25.43], [-2.51, 8.22, 24.89], [-0.81, 9.73, 24.86], [-4.27, 4.73, 24.22], [-6.09, 6.91, 24.01], [-0.35, 7.85, 23.35], [-3.76, 6.85, 23.4], [-2.33, 9.13, 22.83], [-5.62, 5.09, 22.45], [-1.8, 11.3, 21.96], [-5.85, 7.96, 21.75], [-3.59, 7.85, 21.36], [-1.07, 8.81, 20.89], [-5.4, 6.08, 20.46], [1.26, 8.67, 20.34], [-7.29, 7.24, 19.66], [-0.51, 7.11, 31.44], [1.78, 6.99, 30.88], [-2.26, 3.58, 30.88], [-0.04, 3.45, 30.24], [-1.78, 5.69, 30.08], [-1.75, 1.65, 29.33], [0.54, 5.57, 29.58], [1.91, 7.9, 28.84], [-1.3, 3.91, 28.47], [-3.22, 5.14, 27.89], [-1.52, 6.62, 27.9], [0.71, 6.59, 27.24], [-2.52, 2.58, 26.99], [-1.03, 4.74, 26.37], [-0.19, 2.52, 26.38], [-3.08, 6.05, 25.82], [-0.6, 6.98, 25.43], [1.76, 6.99, 24.88], [-2.22, 3.53, 24.83], [0.01, 3.51, 24.18], [-1.81, 5.66, 23.96], [-1.71, 1.65, 23.39], [0.53, 5.63, 23.35], [1.91, 7.89, 22.79], [-1.3, 3.93, 22.35], [-3.25, 5.15, 21.82], [-1.52, 6.66, 21.68], [0.68, 6.64, 21.24], [-2.52, 2.58, 21.03], [-1.02, 4.71, 20.11], [-0.19, 2.52, 20.38], [-3.27, 6.37, 19.82], [3.77, 5.87, 31.44], [0.36, 0.8, 30.88], [2.02, 2.34, 30.88], [-7.18, 12.11, 30.24], [2.51, 4.45, 30.08], [-8.88, 10.31, 29.33], [4.82, 4.33, 29.58], [0.49, 1.72, 28.84], [2.98, 2.67, 28.47], [1.06, 3.91, 27.89], [2.76, 5.38, 27.9], [4.99, 5.36, 27.24], [-9.66, 11.24, 26.99], [3.25, 3.5, 26.37], [-7.32, 11.18, 26.38], [1.2, 4.82, 25.82], [3.68, 5.74, 25.43], [0.35, 0.81, 24.87], [2.05, 2.31, 24.82], [-7.14, 12.18, 24.15], [2.48, 4.43, 23.97], [-8.92, 10.33, 23.32], [4.84, 4.38, 23.28], [0.53, 1.71, 22.73], [2.99, 2.65, 22.29], [1.07, 3.88, 21.83], [2.83, 5.44, 21.83], [5.03, 5.44, 21.21], [-9.62, 11.22, 20.79], [3.3, 3.73, 20.3], [-7.41, 11.06, 20.26], [1.39, 5.05, 19.94], [-9.07, 9.58, 31.44], [-6.78, 9.46, 30.88], [-5.12, 11.0, 30.88], [-2.9, 10.87, 30.24], [-4.63, 13.11, 30.08], [-4.6, 9.07, 29.33], [-8.03, 8.04, 29.58], [-6.65, 10.37, 28.84], [-4.16, 11.33, 28.47], [-6.08, 12.57, 27.89], [-10.08, 9.09, 27.9], [-7.85, 9.07, 27.24], [-5.38, 10.0, 26.99], [-3.89, 12.16, 26.37], [-3.04, 9.94, 26.38], [-5.93, 13.48, 25.82], [-9.16, 9.45, 25.43], [-6.81, 9.48, 24.88], [-5.1, 10.97, 24.84], [-2.86, 10.94, 24.25], [-4.68, 13.11, 23.95], [-4.62, 9.1, 23.39], [-8.05, 8.1, 23.35], [-6.7, 10.36, 22.79], [-4.19, 11.36, 22.44], [-6.07, 12.59, 21.65], [-10.1, 9.14, 21.62], [-7.89, 9.0, 21.23], [-5.45, 10.07, 21.04], [-3.75, 11.97, 20.32], [-3.16, 9.91, 20.63], [-5.7, 12.6, 19.33]], "relaxed_positions_A": [[-7.13, 10.28, 6.96], [-8.56, 9.84, 8.2], [-7.13, 13.51, 8.89], [-8.56, 11.18, 9.55], [-7.13, 12.35, 10.57], [2.85, 3.62, 11.54], [-7.14, 11.0, 11.99], [-8.56, 9.9, 13.04], [-7.12, 13.69, 13.93], [-8.66, 11.32, 14.52], [-7.14, 12.21, 15.46], [3.02, 3.61, 16.2], [-7.24, 10.99, 17.0], [-8.6, 9.99, 18.22], [4.52, 3.86, 18.73], [-4.28, 5.33, 6.96], [0.0, 9.84, 8.2], [-4.28, 8.56, 8.89], [-5.71, 6.23, 9.55], [-4.28, 7.4, 10.57], [-5.71, 8.56, 11.54], [-4.28, 6.05, 11.99], [-5.71, 4.95, 13.04], [-4.26, 8.78, 14.02], [-5.72, 6.36, 14.45], [-4.38, 7.44, 15.56], [-5.7, 8.69, 16.41], [-4.29, 5.98, 16.92], [-5.67, 5.25, 18.29], [-4.27, 8.79, 18.48], [-4.28, 10.28, 6.96], [-5.7, 9.84, 8.2], [-4.28, 13.51, 8.89], [-5.71, 11.18, 9.55], [-4.28, 12.35, 10.57], [-5.71, 13.51, 11.54], [-4.28, 11.0, 11.99], [-5.71, 9.9, 13.04], [-9.99, 8.79, 14.01], [-5.67, 11.31, 14.48], [-4.15, 12.45, 15.54], [-5.73, 13.26, 16.22], [-4.32, 11.03, 16.92], [-5.75, 10.21, 18.35], [-4.54, 13.81, 18.62], [-1.42, 5.33, 6.96], [-2.85, 4.9, 8.2], [-1.42, 8.56, 8.89], [-2.86, 6.23, 9.55], [-1.43, 7.4, 10.57], [-2.86, 8.56, 11.54], [-1.43, 6.05, 11.99], [-2.85, 4.95, 13.04], [-1.42, 8.79, 14.02], [-2.82, 6.35, 14.51], [-1.51, 7.51, 15.5], [-2.8, 8.57, 16.4], [-1.4, 6.11, 16.99], [-2.7, 4.96, 17.89], [-1.41, 9.04, 18.78], [-1.42, 10.28, 6.96], [-2.85, 9.84, 8.2], [-7.13, 8.56, 8.89], [-2.86, 11.18, 9.55], [-7.13, 7.4, 10.57], [-8.56, 8.56, 11.54], [-1.43, 11.0, 11.99], [-2.85, 9.9, 13.04], [-7.15, 8.81, 14.06], [-2.85, 11.33, 14.52], [-6.98, 7.47, 15.58], [-8.57, 8.54, 16.48], [-1.37, 11.01, 17.04], [-3.0, 10.07, 18.06], [-7.1, 8.58, 18.56], [-9.98, 10.28, 6.96], [-5.7, 14.79, 8.2], [1.43, 3.62, 8.89], [-0.0, 1.28, 9.55], [1.43, 2.45, 10.57], [-0.0, 3.62, 11.54], [-9.99, 11.0, 11.99], [0.0, 0.0, 13.04], [1.44, 3.85, 14.01], [0.05, 1.37, 14.52], [1.26, 2.51, 15.68], [-0.15, 3.93, 16.06], [-9.95, 10.96, 17.04], [0.07, 0.64, 18.63], [1.36, 3.43, 17.78], [1.43, 5.33, 6.96], [0.0, 4.9, 8.2], [1.43, 8.56, 8.89], [-0.0, 6.23, 9.55], [1.43, 7.4, 10.57], [-0.0, 8.56, 11.54], [1.42, 6.05, 11.99], [0.0, 4.95, 13.04], [-4.26, 3.83, 13.99], [0.01, 6.39, 14.48], [1.52, 7.41, 15.44], [0.04, 8.32, 16.31], [1.61, 6.02, 16.87], [0.18, 4.97, 17.81], [-4.28, 3.83, 18.62], [4.28, 5.33, 6.96], [2.86, 4.9, 8.2], [-1.42, 3.62, 8.89], [2.85, 6.23, 9.55], [-1.43, 2.45, 10.57], [-2.86, 3.62, 11.54], [4.28, 6.05, 11.99], [2.85, 4.95, 13.04], [-1.47, 3.79, 13.93], [2.91, 6.31, 14.45], [-1.37, 2.42, 15.57], [-2.9, 3.6, 16.36], [4.3, 6.09, 17.13], [2.93, 4.74, 17.88], [-1.32, 3.76, 18.43], [-4.72, 8.3, 31.51], [-2.43, 8.18, 30.96], [-0.77, 9.72, 30.95], [-4.26, 4.64, 30.31], [-5.99, 6.89, 30.15], [-0.26, 7.8, 29.41], [-3.68, 6.77, 29.65], [-2.3, 9.1, 28.91], [-5.52, 5.11, 28.55], [-1.73, 11.29, 27.96], [-5.73, 7.81, 27.97], [-3.5, 7.79, 27.31], [-1.03, 8.72, 27.07], [-5.25, 5.94, 26.44], [1.3, 8.67, 26.45], [-7.29, 7.25, 25.89], [-4.81, 8.17, 25.51], [-2.46, 8.15, 24.98], [-0.74, 9.68, 24.93], [-4.21, 4.68, 24.27], [-6.05, 6.85, 24.06], [-0.29, 7.81, 23.4], [-3.71, 6.78, 23.49], [-2.25, 9.05, 22.93], [-5.57, 5.05, 22.48], [-1.78, 11.24, 21.97], [-5.81, 7.91, 21.84], [-3.52, 7.72, 21.46], [-1.04, 8.74, 20.93], [-5.42, 6.05, 20.47], [1.32, 8.6, 20.39], [-7.24, 7.35, 19.75], [-0.44, 7.07, 31.51], [1.85, 6.95, 30.96], [-2.2, 3.54, 30.95], [0.02, 3.41, 30.31], [-1.71, 5.65, 30.15], [-1.68, 1.61, 29.41], [0.6, 5.53, 29.65], [1.98, 7.86, 28.91], [-1.24, 3.87, 28.55], [-3.16, 5.1, 27.96], [-1.45, 6.57, 27.97], [0.78, 6.55, 27.31], [-2.46, 2.54, 27.07], [-0.97, 4.7, 26.44], [-0.12, 2.48, 26.45], [-3.01, 6.01, 25.89], [-0.53, 6.94, 25.51], [1.82, 6.94, 24.95], [-2.15, 3.49, 24.9], [0.08, 3.47, 24.25], [-1.74, 5.6, 24.01], [-1.64, 1.62, 23.45], [0.59, 5.59, 23.42], [1.98, 7.84, 22.86], [-1.24, 3.88, 22.41], [-3.2, 5.08, 21.83], [-1.45, 6.58, 21.73], [0.75, 6.59, 21.29], [-2.45, 2.53, 21.09], [-0.91, 4.68, 20.09], [-0.12, 2.51, 20.46], [-3.29, 6.34, 19.86], [3.84, 5.83, 31.51], [0.42, 0.76, 30.96], [2.08, 2.3, 30.95], [-7.11, 12.07, 30.31], [2.57, 4.41, 30.15], [-8.82, 10.27, 29.41], [4.88, 4.29, 29.65], [0.55, 1.67, 28.91], [3.04, 2.63, 28.55], [1.12, 3.87, 27.96], [2.83, 5.34, 27.97], [5.06, 5.32, 27.31], [-9.59, 11.2, 27.07], [3.31, 3.46, 26.44], [-7.26, 11.14, 26.45], [1.27, 4.78, 25.89], [3.75, 5.7, 25.51], [0.41, 0.76, 24.93], [2.12, 2.27, 24.88], [-7.08, 12.15, 24.22], [2.55, 4.39, 24.03], [-8.88, 10.32, 23.37], [4.91, 4.35, 23.34], [0.59, 1.68, 22.78], [3.05, 2.62, 22.35], [1.13, 3.87, 21.89], [2.91, 5.39, 21.9], [5.11, 5.4, 21.22], [-9.55, 11.19, 20.76], [3.38, 3.7, 20.34], [-7.32, 11.08, 20.31], [1.48, 5.02, 20.0], [-9.0, 9.54, 31.51], [-6.71, 9.42, 30.96], [-5.05, 10.96, 30.95], [-2.83, 10.83, 30.31], [-4.56, 13.07, 30.15], [-4.54, 9.03, 29.41], [-7.96, 8.0, 29.65], [-6.58, 10.33, 28.91], [-4.09, 11.29, 28.55], [-6.01, 12.52, 27.96], [-10.01, 9.05, 27.97], [-7.78, 9.03, 27.31], [-5.31, 9.96, 27.07], [-3.82, 12.12, 26.44], [-2.98, 9.9, 26.45], [-5.87, 13.44, 25.89], [-9.09, 9.41, 25.51], [-6.75, 9.42, 24.95], [-5.04, 10.94, 24.9], [-2.8, 10.89, 24.3], [-4.62, 13.07, 24.0], [-4.54, 9.05, 23.43], [-8.0, 8.06, 23.42], [-6.66, 10.34, 22.86], [-4.13, 11.35, 22.45], [-5.99, 12.57, 21.66], [-10.04, 9.14, 21.69], [-7.84, 8.96, 21.31], [-5.43, 10.01, 21.12], [-3.65, 11.6, 20.12], [-3.17, 9.69, 20.8], [-5.58, 12.62, 19.36]], "largest_force_eV_per_A": 0.203}, "notes_on_the_results": {"warnings": ["The joined cell has rearranged, moving an atom of O in TaO₂ by 1.3 Å, and another search could end elsewhere."]}, "run_times": ["structure search with the learned potential PET-MAD and D3 (248 atoms): 878 s on 16 vCPUs (AMD EPYC).", "r²SCAN+rVV10 relaxation of a slab in our DFT code, 3 runs (120 to 248 atoms): 162 to 3,281 s each on 16 vCPUs (AMD EPYC, Intel Xeon).", "r²SCAN+rVV10 single point of a slab in our DFT code, 3 runs (120 to 248 atoms): 69 to 756 s each on 16 vCPUs (AMD EPYC, Intel Xeon)."]}